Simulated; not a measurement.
{"formula": "NaNO2", "space_group": "Imm2", "property": "relaxed structure and ground state", "method": {"name": "PBE", "program": "dft", "in_general": "The crystal is relaxed with density functional theory in a plane-wave PAW code, using PBE, a GGA functional, with spin. DFT starts from a learned potential's guess (PET-MAD or PET-OMat) where that lies near the starting structure, and from the starting structure too where the guess goes far. A few collinear magnetic orders are tried wherever a moment survives, and the relaxation keeps the starting symmetry unless such an order lowers it. All this is at 0 K, for perfectly ordered crystals, without zero-point energy, spin–orbit coupling, a Hubbard U or long-range dispersion forces."}, "values": {"volume_Å3_per_atom": 14.07, "density_g_per_cm3": 2.04, "formation_energy_eV_per_atom": -0.88, "band_gap_eV": 2.5, "least_direct_gap_eV": 2.67, "magnetic_order": "none"}, "structure": {"cell": {"a": 3.66, "b": 5.475, "c": 5.617}, "sites": [["Na", "2a", 0, 0, 0], ["N", "2a", 0, 0, 0.4622], ["O", "4d", 0, 0.1945, 0.5843]], "relaxed_in": "PBE", "starting_structure": "a measured one from the Crystallography Open Database", "before_relaxation": {"space_group": "Imm2", "cell": {"a": 3.502, "b": 5.379, "c": 5.521}, "sites": [["Na", "2a", 0, 0, 0], ["N", "2a", 0, 0, 0.4656], ["O", "4d", 0, 0.1965, 0.5883]]}}, "measured": ["Measured at 30 K: a = 3.502 Å, b = 5.379 Å and c = 5.521 Å (Gohda et al., Acta Crystallographica B, 2000; COD 2101996). The relaxed volume is 8.2% larger. In the measured cell, the relaxed fractional coordinates put every atom within 0.02 Å of its measured place."], "notes_on_the_results": {"notes": ["Relaxed NaNO₂: space group Imm2, 4 atoms in the primitive cell, 14.07 Å³ per atom, 2.04 g/cm³", "Neighbours: Na has 6 O (4 at 2.52 and 2 at 2.57 Å) and 1 N at 2.60 Å [1 more N at 3.02 Å]. N has 2 O at 1.27 Å (114° apart) and 1 Na at 2.60 Å. O has 1 N at 1.27 Å and 3 Na (2 at 2.52 and 1 at 2.57 Å). The shortest Na–Na distance is 3.66 Å.", "Formation energy: −0.880 eV per atom, from bcc Na (space group Im-3m), N₂ molecules and O₂ molecules.", "Magnetism: no moments survive from a start with parallel spins.", "Band gap (PBE): 2.50 eV, indirect, from the zone-boundary point k = (0.5, 0.5, 0.5) to a point near k = (0.43, 0, 0). The least direct gap is 2.67 eV, at the zone-boundary point k = (0.5, 0, 0.5). Here k is in the reciprocal axes of the conventional cell."]}, "run_times": {"this_calculation": ["The learned potential PET-MAD, first guess at the structure, which DFT may not use (4 atoms): 13 s on 4 vCPUs (Intel Xeon).", "PBE single point, 2 runs (4 atoms): 2 s (180 k-points, spin-polarised) and 2 s (640 k-points) on 4 vCPUs (AMD EPYC).", "PBE relaxation (4 atoms, 180 k-points, 11 steps): 8 s on 4 vCPUs (AMD EPYC).", "PBE single point with band energies, 3 runs (4 atoms, 192 k-points): from 1 s (bands at 53 k-points) to 3 s (bands at 184 k-points) on 4 vCPUs (AMD EPYC), summing to 5 s.", "Together these used 2.0 vCPU-minutes."]}}